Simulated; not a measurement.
{"formula": "Rb2RhTe3O12", "space_group": "R-3m", "property": "relaxed structure and formation energy", "method": {"name": "r²SCAN", "program": "our DFT code", "known_error": "On oxides and halides in our tests, it missed measured formation enthalpies by 0.07 eV per atom and volumes by 1% on average. Its competing phases and elements may have used any of our builds. Put on one zero, their energies agreed within 0.13 meV per atom in nine of ten, but about one magnetic run in fifty ended in another state."}, "notes": ["A learned potential took the relaxation's first steps, and DFT finished it. No distortion of lower symmetry was looked for, except any that an order of spins or orbitals brings, so the crystal may be unstable against one.", "The values with spin–orbit coupling rest on a further run, with no atom moved and the spins started along c. All the others leave it out. In our tests on six compounds, our DFT code and VASP differed by 0.01 eV per atom on average in the coupling's effect on the formation energy.", "The hull is built from a list of measured and predicted phases of these elements, in the same method. Most of those were relaxed by a learned potential and then loosely by DFT, which in a few left the potential's cell as it was.", "In our tests the cohesive energies of 22 transition metals missed by 0.4 eV per atom on average, and a compound carries its elements' errors in proportion.", "A label such as O1 counts that element's sites, in the structure's order.", "The formation energy is relative to bcc Rb, fcc Rh, trigonal Te and O₂ molecules.", "Our list of phases has no other structure of this formula, so none was compared.", "Its gap is called direct or indirect in the zone of the magnetic cell, which is twice as large as the crystal's primitive cell and folds its bands.", "The magnetic orders were compared without spin–orbit coupling, which is strong on Rh, and can change which is lowest.", "r²SCAN can choose the wrong magnetic order, or give one to a crystal that really has none."], "caution": "Some of these results are doubtful; see the notes after them.", "structure": {"cell": {"a": 7.223, "c": 17.16}, "sites": [["Rb", "6c", 0, 0, 0.3734], ["Rh", "3a", 0, 0, 0], ["Te", "9d", 0.5, 0, 0.5], ["O", "18h", 0.1309, 0.8691, 0.1902], ["O", "18h", 0.1354, 0.8646, 0.9409]], "relaxed_in": "r²SCAN", "before_relaxation": {"source": "a guess, made by putting other elements into another crystal's structure, and relaxing or resizing it with learned potentials", "space_group": "R-3m", "cell": {"a": 7.261, "c": 17.273}, "sites": [["Rb", "6c", 0, 0, 0.3738], ["Rh", "3a", 0, 0, 0], ["Te", "9d", 0.5, 0, 0.5], ["O", "18h", 0.1313, 0.8687, 0.191], ["O", "18h", 0.1348, 0.8652, 0.9407]]}}, "values": {"formation_energy_eV_per_atom": -1.26, "energy_above_hull_meV_per_atom": 0, "cohesive_energy_eV_per_atom": 3.92, "band_gap_eV": 0.21, "gap_is_direct": false, "least_direct_gap_eV": 0.38, "density_g_per_cm3": 5.45, "volume_Å3_per_atom": 14.36, "magnetic_order": "antiferromagnetic", "kind_of_order_is_decided_in_this_method": true, "net_moment_μB_per_formula_unit": 0.0, "formation_energy_with_spin_orbit_eV_per_atom": -1.249, "band_gap_with_spin_orbit_eV": 0.21, "dimensions_of_bonding": 3, "is_polar": false, "nearest_neighbours_Å": {"Te–O": 1.89, "Rh–O": 1.97, "Rb–O": 3.0}, "neighbours": {"Rb": "6 O (3 at 3.00 and 3 at 3.09 Å) [RbO₆ octahedron; 12 more O at 3.55 to 3.65 Å]", "Rh": "6 O at 1.97 Å [RhO₆ octahedron, angles 84 to 96°]", "Te": "6 O (2 at 1.89 and 4 at 1.94 Å) [TeO₆ octahedron, angles 86 to 94°]", "O1": "2 Te at 1.94 Å (137° apart) and 1 Rb at 3.09 Å", "O2": "1 Te at 1.89 Å, 1 Rh at 1.97 Å (Te–O–Rh 133°) and 1 Rb at 3.00 Å"}, "lowest_mixture_of_other_formulas": [{"formula": "RbTe2O6", "space_group": "C2/m", "share_of_atoms": 0.5, "formation_energy_eV_per_atom": -1.272, "structure_is_by_analogy": true}, {"formula": "Rb2Te2O7", "space_group": "Pbam", "share_of_atoms": 0.306, "formation_energy_eV_per_atom": -1.35, "structure_is_by_analogy": true}, {"formula": "RhO2", "space_group": "P4_2/mnm", "share_of_atoms": 0.167, "formation_energy_eV_per_atom": -0.956, "structure_is_from": "the Materials Project"}, {"formula": "O2", "space_group": "C2/m", "share_of_atoms": 0.028, "formation_energy_eV_per_atom": -0.028, "structure_is_from": "the Materials Project"}], "energy_above_that_mixture_meV_per_atom": -51}, "notes_on_the_results": {"notes": ["Through its 6 O, Rh shares corners with 6 Te. Through its 6 O, Te shares corners with 2 Rh and 4 Te (Te–O–Te 137°). That count leaves out Rb.", "The relaxed crystal is itself among the listed phases, one built by analogy with a form of Rb₂TiTe₃O₁₂.", "The starting structure's symmetry leaves electrons in a partly filled degenerate level, so strains that split it were tried too, and led to this state.", "A distortion to a lower symmetry strains the crystal by up to 0.3% and shifts atoms by up to 0.09 Å, which is averaged out in the structure that is given. Before that averaging, Rh has 6 O (2 at 1.95 and 4 at 1.99 Å).", "Spin–orbit coupling changes the gap by at most a third, and on average narrows the direct gaps by under a third of the least one, so the bands are taken not to be inverted by it. Its band edges weren't searched for again with spin–orbit coupling, so its gap with that may be too wide.", "Without a U, the gap in r²SCAN of a compound with moments on an open d shell can be several times too narrow."]}, "run_times": {"relaxation_and_ground_state": ["The learned potential PET-MAD, first guess at the structure, which DFT may not use (18 atoms): 11 s on 4 vCPUs (AMD EPYC).", "Our DFT code, r²SCAN single point, 5 runs (18 atoms): from 9 s (5×5×5 k-mesh, light settings) to 46 s (128 k-points, spin-polarised, light settings) on 4 vCPUs (Intel Xeon), summing to 1.8 min.", "Our DFT code, r²SCAN single point, 19 runs (spin-polarised): from 7 s (18 atoms, 128 k-points, light settings) to 76 s (72 atoms, 64 k-points, light settings) on 16 vCPUs, summing to 7.9 min.", "Our DFT code, r²SCAN relaxation, 4 runs (spin-polarised): from 23 s (18 atoms, 175 k-points, 6 steps) to 2.3 min (18 atoms, 144 k-points, 11 steps) on 16 vCPUs, summing to 5.0 min.", "Our DFT code, r²SCAN single point (36 atoms, 64 k-points, spin-polarised, light settings): 27 s on 16 vCPUs (Intel Xeon).", "Our DFT code, r²SCAN single point with band energies, 3 runs (36 atoms, spin-polarised): from 26 s (24 k-points, bands at 12 k-points) to 96 s (75 k-points, bands at 79 k-points) on 16 vCPUs (Intel Xeon), summing to 3.0 min.", "Our DFT code, r²SCAN+SOC single point with band energies (36 atoms, 24 k-points, bands at 12 k-points): 58 s on 16 vCPUs (Intel Xeon).", "Together these used 4.8 vCPU-hours."]}}